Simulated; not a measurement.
{"formula": "C6H9N2O5P", "space_group": "Cc", "property": "electric field gradients and quadrupole couplings", "method": {"name": "r²SCAN+rVV10", "program": "dft", "known_error": "In our tests on 74 crystals, 83 quadrupole couplings of various elements lay typically 10% from the measured ones, and within 25% four times in five, though small ones can be far off."}, "notes": ["The gradients are for atoms at rest. Vzz is the tensor's principal value of largest size. A coupling is the size of eQVzz/h, for the isotope's tabulated quadrupole moment Q (Stone, IAEA, INDC(NDS)-0833, 2021). A site's number counts its element's sites in the structure's order.", "Our tests had no ²H, and no ¹⁴N in a molecule. Where water or a CH₃, NH₃ or NH₄ group turns, a measured coupling is an average, and can be far smaller.", "The remaining notes are on the crystal's structure and ground state.", "In a crystal of molecules, the gap in r²SCAN+rVV10 was typically 35 to 45% narrower than by G₀W₀ in our tests."], "caution": "Some of these results are doubtful; see the notes after them.", "values": {"sites": {"C1": {"Vzz_1e21_V_per_m2": -3.5, "asymmetry": 0.82}, "C2": {"Vzz_1e21_V_per_m2": 3.39, "asymmetry": 0.26}, "C3": {"Vzz_1e21_V_per_m2": -3.6, "asymmetry": 0.84}, "C4": {"Vzz_1e21_V_per_m2": 3.48, "asymmetry": 0.19}, "C5": {"Vzz_1e21_V_per_m2": 3.19, "asymmetry": 0.21}, "C6": {"Vzz_1e21_V_per_m2": 3.64, "asymmetry": 0.25}, "H1": {"Vzz_1e21_V_per_m2": 2.72, "asymmetry": 0.07, "isotope": "2H", "quadrupole_coupling_size_MHz": 0.188, "highest_NQR_line_MHz": 0.144}, "H2": {"Vzz_1e21_V_per_m2": 2.35, "asymmetry": 0.13, "isotope": "2H", "quadrupole_coupling_size_MHz": 0.162, "highest_NQR_line_MHz": 0.127}, "H3": {"Vzz_1e21_V_per_m2": 3.25, "asymmetry": 0.16, "isotope": "2H", "quadrupole_coupling_size_MHz": 0.224, "highest_NQR_line_MHz": 0.177}, "H4": {"Vzz_1e21_V_per_m2": 2.58, "asymmetry": 0.09, "isotope": "2H", "quadrupole_coupling_size_MHz": 0.178, "highest_NQR_line_MHz": 0.138}, "H5": {"Vzz_1e21_V_per_m2": 2.08, "asymmetry": 0.16, "isotope": "2H", "quadrupole_coupling_size_MHz": 0.144, "highest_NQR_line_MHz": 0.114}, "H6": {"Vzz_1e21_V_per_m2": 2.82, "asymmetry": 0.04, "isotope": "2H", "quadrupole_coupling_size_MHz": 0.195, "highest_NQR_line_MHz": 0.148}, "H7": {"Vzz_1e21_V_per_m2": 2.91, "asymmetry": 0.16, "isotope": "2H", "quadrupole_coupling_size_MHz": 0.201, "highest_NQR_line_MHz": 0.159}, "H8": {"Vzz_1e21_V_per_m2": 2.07, "asymmetry": 0.1, "isotope": "2H", "quadrupole_coupling_size_MHz": 0.143, "highest_NQR_line_MHz": 0.111}, "H9": {"Vzz_1e21_V_per_m2": 2.71, "asymmetry": 0.08, "isotope": "2H", "quadrupole_coupling_size_MHz": 0.187, "highest_NQR_line_MHz": 0.144}, "P": {"Vzz_1e21_V_per_m2": -3.07, "asymmetry": 0.86}, "O1": {"Vzz_1e21_V_per_m2": -14.5, "asymmetry": 0.38, "isotope": "17O", "quadrupole_coupling_size_MHz": 8.99, "highest_NQR_line_MHz": 2.62}, "O2": {"Vzz_1e21_V_per_m2": 11.5, "asymmetry": 0.84, "isotope": "17O", "quadrupole_coupling_size_MHz": 7.1, "highest_NQR_line_MHz": 1.93}, "O3": {"Vzz_1e21_V_per_m2": 11.6, "asymmetry": 0.66, "isotope": "17O", "quadrupole_coupling_size_MHz": 7.19, "highest_NQR_line_MHz": 2.01}, "O4": {"Vzz_1e21_V_per_m2": 8.35, "asymmetry": 0.21, "isotope": "17O", "quadrupole_coupling_size_MHz": 5.17, "highest_NQR_line_MHz": 1.54}, "O5": {"Vzz_1e21_V_per_m2": 7.83, "asymmetry": 0.51, "isotope": "17O", "quadrupole_coupling_size_MHz": 4.85, "highest_NQR_line_MHz": 1.39}, "N1": {"Vzz_1e21_V_per_m2": -2.01, "asymmetry": 0.92, "Vzz_axis": "towards a neighbouring H", "isotope": "14N", "quadrupole_coupling_size_MHz": 0.996, "highest_NQR_line_MHz": 0.976}, "N2": {"Vzz_1e21_V_per_m2": -5.33, "asymmetry": 0.42, "Vzz_axis": "at 88° to the line to its nearest atom, an H", "isotope": "14N", "quadrupole_coupling_size_MHz": 2.63, "highest_NQR_line_MHz": 2.25}}}, "structure": {"cell": {"a": 4.767, "b": 23.509, "c": 8.057, "beta": 106.55}, "sites": [["C", "4a", 0, 0.0953, 0], ["C", "4a", 0.0626, 0.179, 0.7739], ["C", "4a", 0.1705, 0.125, 0.7673], ["C", "4a", 0.2969, 0.2505, 0.408], ["C", "4a", 0.384, 0.3514, 0.5107], ["C", "4a", 0.4204, 0.3088, 0.3986], ["H", "4a", 0.0851, 0.2104, 0.6806], ["H", "4a", 0.1017, 0.4809, 0.1665], ["H", "4a", 0.1714, 0.2867, 0.8851], ["H", "4a", 0.2762, 0.1114, 0.6714], ["H", "4a", 0.2308, 0.0457, 0.8645], ["H", "4a", 0.2693, 0.3436, 0.6067], ["H", "4a", 0.3893, 0.1662, 0.3952], ["H", "4a", 0.4608, 0.4151, 0.8721], ["H", "4a", 0.4835, 0.4401, 0.5826], ["P", "4a", 0.0277, 0.4472, 0.9038], ["O", "4a", 0.0523, 0.2458, 0.4315], ["O", "4a", 0.2199, 0.4668, 0.0882], ["O", "4a", 0.2378, 0.411, 0.8285], ["O", "4a", 0.2833, 0.0916, 0.4198], ["O", "4a", 0.4195, 0.0012, 0.2895], ["N", "4a", 0.1409, 0.0855, 0.8808], ["N", "4a", 0.462, 0.2069, 0.388]], "relaxed_in": "r²SCAN+rVV10", "starting_structure": "a measured one from the Crystallography Open Database"}, "ground_state": {"method": "r²SCAN+rVV10", "program": "dft", "energy_above_hull_meV_per_atom": 149, "magnetic_order": "none"}, "notes_on_the_results": {"notes": ["By Löwdin's projections, N1's p orbital along the axis of Vzz holds 1.36 electrons, and the two across it 1.26 each on average; N2's p orbital along the axis of Vzz holds 1.60 electrons, and the two across it 1.30 each on average. These counts move charge from anions to cations, so they compare only between sites with like neighbours, and to about 0.03 electron. In our tests such counts followed large changes of a gradient, but not always those of about 10%.", "Where the asymmetry is near 1, Vzz's sign and axis say little.", "The remaining notes are on the crystal's structure and ground state.", "Its volume ends 5% smaller than in the measured structure from which it began. The calculation leaves out thermal and zero-point expansion."]}, "run_times": {"this_property": ["r²SCAN+rVV10 single point with electric field gradients (46 atoms, 135 k-points): 41 s on 16 vCPUs (Intel Xeon).", "r²SCAN+rVV10 single point (46 atoms, 135 k-points): 24 s on 16 vCPUs (AMD EPYC).", "Together these used 17 vCPU-minutes."]}}